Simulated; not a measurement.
{"material": "amorphous Nb₀.₉Hf₀.₁O₂.₁N₀.₂₃ on Si", "family": "amorphous insulators on silicon, germanium and other cubic channels", "design": {"channel": "Si", "host": "Nb", "guest": "Hf", "share": 0.1, "nitrogen": 0.1}, "what": "one periodic stack of amorphous Nb₀.₉Hf₀.₁O₂.₁N₀.₂₃ and Si(001), with two interfaces", "formula": "Hf3Nb29N9O81Si88", "method": "A stack is periodic, with two abrupt interfaces on Si(001), and has no native oxide, interlayer, hydrogen or fixed charge. The insulator has just enough extra anions to take the electrons of the faces' cut bonds. The insulator was melted and quenched between the faces by the learned potential PET-MAD, with every mass set to 25 u, under restraints that keep the channel whole, its back bonds free of anions, the anions apart and the film unpolarised. Then r²SCAN relaxed it for up to about eight steps at one k-point, with the channel's inner planes held, and lined up the two sides by the potentials at their atoms. The insulator's edges are medians over 6 cells of the glass alone, which PET-MAD quenched and r²SCAN relaxed. They are from PBE0 with 1/ε∞ of exact exchange, in one snapshot of PET-MAD's zero-point and 300 K vibrations. The channel's edges are HSE06's at r²SCAN's lattice, with the valence edge raised as spin–orbit coupling raises r²SCAN's. The code is our DFT code, but for the channel's lattice and spin–orbit shift and the glass's ε∞, which are VASP's.", "check_against_measurements": {"summary": "This method failed its check, against internal photoemission from one group on 12 channels and photoemission from seven groups on silicon. Between channels, a change in the insulator's conduction edge over the channel's valence edge was 0.68 eV off (root mean square), where 0.5 was allowed and predicting no change gives 0.70. A change of insulator was 0.69 eV off for electrons, against 0.64, and 0.87 for holes, against 0.92. Without silica, both were about twice as far off as predicting no change. Against internal photoemission, the conduction edges of insulators other than silica lay 0.5 eV too low on silicon, on average, and 0.5 eV too high on germanium. Barriers for holes were 0.7 eV too high on average, and Al₂O₃'s and HfO₂'s on silicon 0.9 to 2.3 eV too high. Nine of the alloy channels weren't compared, SiGe among them. The channel's gap, which the barrier for electrons subtracts, is unchecked, as are the density, the permittivity and the bonds.", "properties": {}}, "caveats": ["The potential feels no long-range field, and it sets where the ions near the interface end up, and so the interface's dipole. Melting eight pairs again in r²SCAN moved their mean barriers by up to 0.7 eV, and the standard errors leave that out.", "A stack has a gap if r²SCAN gives it over 0.3 eV at its one k-point. The others are averaged in, and the mean is unsound if they are the majority.", "By our own rule, a cell is partly crystallised if its cations' strongest Bragg peak is over half a perfect crystal's. Glassy ones have 0.15 to 0.4 of it, and some lie between.", "The hybrid's gaps of these glasses can miss those of real films by about 2 eV either way. Silica's is 9.9 eV against a measured 8.9 (Afanas'ev and Stesmans, 2000)."], "this_stack": {"electron_barrier_ev": null, "hole_barrier_ev": null, "r2scan_gap_at_one_k_point_ev": 0.022}, "mean_of_all_stacks": {"electron_barrier_ev": null, "hole_barrier_ev": null, "percent_with_a_gap": 10.0}, "partly_crystallised": false, "strongest_bragg_peak_of_the_cations": 0.298, "mean_atom_of_the_channel_faces": {"bonds_to_insulator_anions": 2.0, "bonds_to_insulator_cations": 0.0, "bonds_along_the_face": 0.0, "share_with_under_four_bonds": 0.0}, "largest_force_left_ev_angstrom": 0.084, "quench_ps": 14.1, "structure_from_learned_potential": {"lattice_angstrom": [[10.88, 0.0, 0.0], [0.0, 10.88, 0.0], [0.0, 0.0, 33.643]], "sites_fractional": [["Si", 0.0258, 0.0087, 0.4047], ["Si", 0.2235, 0.2225, 0.4065], ["Si", 0.9688, 0.4838, 0.4048], ["Si", 0.2593, 0.7771, 0.4047], ["Si", 0.4755, 0.9718, 0.4058], ["Si", 0.772, 0.2708, 0.4039], ["Si", 0.5169, 0.5248, 0.4081], ["Si", 0.7358, 0.7181, 0.405], ["Si", 0.1214, 0.3738, 0.3672], ["Si", 0.3726, 0.1219, 0.3657], ["Si", 0.1279, 0.8779, 0.36], ["Si", 0.3707, 0.6266, 0.3671], ["Si", 0.6212, 0.3769, 0.3662], ["Si", 0.8775, 0.1211, 0.366], ["Si", 0.6262, 0.8693, 0.3668], ["Si", 0.8685, 0.6175, 0.3604], ["Si", 0.9998, 0.249, 0.3245], ["Si", 0.253, 0.0028, 0.3219], ["Si", 0.9982, 0.7482, 0.3233], ["Si", 0.2482, 0.4987, 0.3259], ["Si", 0.4983, 0.2491, 0.3253], ["Si", 0.7487, 0.9982, 0.3255], ["Si", 0.4986, 0.7483, 0.3248], ["Si", 0.7433, 0.4947, 0.322], ["Si", 0.125, 0.125, 0.283], ["Si", 0.375, 0.375, 0.283], ["Si", 0.125, 0.625, 0.283], ["Si", 0.375, 0.875, 0.283], ["Si", 0.625, 0.125, 0.283], ["Si", 0.875, 0.375, 0.283], ["Si", 0.625, 0.625, 0.283], ["Si", 0.875, 0.875, 0.283], ["Si", 0.0, 0.0, 0.2425], ["Si", 0.25, 0.25, 0.2425], ["Si", 0.0, 0.5, 0.2425], ["Si", 0.25, 0.75, 0.2425], ["Si", 0.5, 0.0, 0.2425], ["Si", 0.75, 0.25, 0.2425], ["Si", 0.5, 0.5, 0.2425], ["Si", 0.75, 0.75, 0.2425], ["Si", 0.125, 0.375, 0.2021], ["Si", 0.375, 0.125, 0.2021], ["Si", 0.125, 0.875, 0.2021], ["Si", 0.375, 0.625, 0.2021], ["Si", 0.625, 0.375, 0.2021], ["Si", 0.875, 0.125, 0.2021], ["Si", 0.625, 0.875, 0.2021], ["Si", 0.875, 0.625, 0.2021], ["Si", 0.0, 0.25, 0.1617], ["Si", 0.25, 0.0, 0.1617], ["Si", 0.0, 0.75, 0.1617], ["Si", 0.25, 0.5, 0.1617], ["Si", 0.5, 0.25, 0.1617], ["Si", 0.75, 0.0, 0.1617], ["Si", 0.5, 0.75, 0.1617], ["Si", 0.75, 0.5, 0.1617], ["Si", 0.125, 0.125, 0.1213], ["Si", 0.375, 0.375, 0.1213], ["Si", 0.125, 0.625, 0.1213], ["Si", 0.375, 0.875, 0.1213], ["Si", 0.625, 0.125, 0.1213], ["Si", 0.875, 0.375, 0.1213], ["Si", 0.625, 0.625, 0.1213], ["Si", 0.875, 0.875, 0.1213], ["Si", 0.9975, 0.001, 0.0802], ["Si", 0.2494, 0.2497, 0.082], ["Si", 0.9977, 0.5025, 0.0793], ["Si", 0.2449, 0.7524, 0.0791], ["Si", 0.4994, 0.0009, 0.0793], ["Si", 0.7499, 0.2498, 0.0794], ["Si", 0.4981, 0.5026, 0.0838], ["Si", 0.7476, 0.7545, 0.0798], ["Si", 0.1272, 0.3736, 0.0413], ["Si", 0.3712, 0.1278, 0.0404], ["Si", 0.1163, 0.8772, 0.0375], ["Si", 0.3732, 0.6191, 0.0427], ["Si", 0.6217, 0.3837, 0.0434], ["Si", 0.8731, 0.1228, 0.0377], ["Si", 0.6257, 0.8805, 0.0371], ["Si", 0.8714, 0.6301, 0.0386], ["Si", 0.0303, 0.2234, 0.002], ["Si", 0.2329, 0.0171, 0.9984], ["Si", 0.9625, 0.7794, 0.996], ["Si", 0.27, 0.4773, 0.0006], ["Si", 0.477, 0.2825, 0.0044], ["Si", 0.7631, 0.993, 0.9921], ["Si", 0.5205, 0.7182, 0.0038], ["Si", 0.7274, 0.5185, 0.9998], ["O", 0.7068, 0.2094, 0.4423], ["O", 0.6193, 0.2513, 0.7457], ["O", 0.1842, 0.9701, 0.6652], ["Nb", 0.3235, 0.4137, 0.9196], ["O", 0.7143, 0.6001, 0.735], ["N", 0.2144, 0.5238, 0.9562], ["O", 0.4829, 0.4922, 0.7563], ["Nb", 0.152, 0.2227, 0.8622], ["N", 0.1384, 0.7727, 0.8779], ["Nb", 0.6145, 0.1302, 0.4837], ["O", 0.9965, 0.7442, 0.5095], ["N", 0.8504, 0.8699, 0.9741], ["Nb", 0.4361, 0.8952, 0.9275], ["Nb", 0.9736, 0.5756, 0.6276], ["N", 0.3759, 0.3771, 0.9796], ["O", 0.1656, 0.1957, 0.8042], ["O", 0.2824, 0.3559, 0.8453], ["Nb", 0.0546, 0.914, 0.8597], ["O", 0.1689, 0.6669, 0.804], ["Nb", 0.2609, 0.2361, 0.7472], ["N", 0.2849, 0.2769, 0.4491], ["O", 0.3167, 0.222, 0.6935], ["O", 0.0369, 0.2906, 0.55], ["Hf", 0.8177, 0.1195, 0.8544], ["O", 0.4685, 0.9631, 0.707], ["Nb", 0.8075, 0.8667, 0.6275], ["O", 0.8563, 0.9533, 0.5815], ["N", 0.7309, 0.9395, 0.8531], ["O", 0.8198, 0.7505, 0.4429], ["O", 0.5898, 0.0153, 0.533], ["O", 0.4877, 0.7642, 0.747], ["Nb", 0.0587, 0.7494, 0.7734], ["O", 0.2946, 0.9576, 0.9593], ["Nb", 0.8758, 0.5431, 0.7303], ["O", 0.7536, 0.8457, 0.7698], ["O", 0.2516, 0.3996, 0.7617], ["O", 0.0284, 0.7117, 0.9591], ["O", 0.93, 0.7384, 0.7184], ["O", 0.4378, 0.7675, 0.9675], ["O", 0.1287, 0.1209, 0.9864], ["O", 0.2818, 0.3885, 0.5331], ["O", 0.2747, 0.0335, 0.7569], ["O", 0.2118, 0.2843, 0.913], ["O", 0.1754, 0.7422, 0.4424], ["O", 0.5308, 0.0293, 0.7874], ["O", 0.6147, 0.1479, 0.8573], ["Nb", 0.5688, 0.6312, 0.7669], ["Nb", 0.556, 0.0052, 0.6613], ["O", 0.7874, 0.4539, 0.9589], ["O", 0.7255, 0.0515, 0.948], ["O", 0.8723, 0.3744, 0.4182], ["O", 0.1047, 0.5013, 0.6], ["O", 0.7066, 0.8734, 0.6815], ["Hf", 0.5874, 0.1943, 0.9179], ["O", 0.8837, 0.227, 0.6616], ["O", 0.9819, 0.4937, 0.9012], ["O", 0.9766, 0.2833, 0.9602], ["O", 0.6097, 0.8587, 0.9236], ["O", 0.6241, 0.6204, 0.9864], ["O", 0.3696, 0.872, 0.4182], ["O", 0.859, 0.453, 0.6083], ["Nb", 0.0819, 0.0559, 0.7764], ["Nb", 0.7839, 0.8803, 0.9159], ["O", 0.8086, 0.0751, 0.7293], ["O", 0.6249, 0.6243, 0.4188], ["Nb", 0.4163, 0.9296, 0.7643], ["O", 0.171, 0.7671, 0.7274], ["O", 0.7774, 0.1359, 0.5159], ["O", 0.6502, 0.1359, 0.6732], ["O", 0.9603, 0.5203, 0.6793], ["Nb", 0.1627, 0.3527, 0.5724], ["O", 0.3836, 0.8104, 0.8835], ["O", 0.1329, 0.9012, 0.8014], ["O", 0.002, 0.5686, 0.4424], ["O", 0.8462, 0.7035, 0.6168], ["O", 0.4601, 0.4799, 0.4508], ["N", 0.5079, 0.2482, 0.4995], ["O", 0.6471, 0.9366, 0.6132], ["O", 0.1685, 0.0547, 0.8703], ["N", 0.4201, 0.0671, 0.6303], ["O", 0.3601, 0.8344, 0.8078], ["Nb", 0.7524, 0.2382, 0.715], ["O", 0.3994, 0.5866, 0.8205], ["O", 0.9592, 0.0612, 0.8152], ["O", 0.852, 0.3724, 0.7369], ["O", 0.079, 0.7191, 0.6463], ["O", 0.4045, 0.235, 0.7809], ["Nb", 0.5878, 0.1996, 0.8041], ["O", 0.9428, 0.8001, 0.8195], ["Nb", 0.3799, 0.357, 0.4837], ["Nb", 0.8221, 0.9015, 0.7245], ["O", 0.5324, 0.0227, 0.4475], ["O", 0.2087, 0.2275, 0.6112], ["O", 0.6942, 0.3678, 0.6734], ["O", 0.7618, 0.1976, 0.8032], ["O", 0.5431, 0.3606, 0.8219], ["O", 0.9641, 0.586, 0.7743], ["O", 0.0062, 0.9329, 0.7385], ["Nb", 0.7677, 0.7915, 0.8318], ["O", 0.9277, 0.9212, 0.6645], ["O", 0.1212, 0.1177, 0.418], ["O", 0.5773, 0.2203, 0.9755], ["O", 0.769, 0.2593, 0.8992], ["N", 0.926, 0.9745, 0.8923], ["Nb", 0.9977, 0.7459, 0.4587], ["O", 0.8044, 0.7322, 0.8858], ["O", 0.7048, 0.2039, 0.5931], ["O", 0.0966, 0.1734, 0.7339], ["O", 0.6387, 0.6729, 0.8166], ["O", 0.9921, 0.9232, 0.442], ["O", 0.4674, 0.0607, 0.9154], ["Hf", 0.1093, 0.6204, 0.917], ["Nb", 0.7258, 0.0615, 0.5613], ["Nb", 0.7824, 0.3121, 0.6306], ["O", 0.2773, 0.5673, 0.8865], ["Nb", 0.2748, 0.1185, 0.6499], ["O", 0.9852, 0.2504, 0.8714], ["Nb", 0.0845, 0.84, 0.6847], ["Nb", 0.2957, 0.7108, 0.8453], ["O", 0.4793, 0.3434, 0.9082], ["Nb", 0.8884, 0.3669, 0.9225], ["Nb", 0.3849, 0.4163, 0.8038]]}, "structure_after_r2scan": {"lattice_angstrom": [[10.88, 0.0, 0.0], [0.0, 10.88, 0.0], [0.0, 0.0, 33.643]], "sites_fractional": [["Si", 0.0259, 0.0094, 0.4038], ["Si", 0.2232, 0.223, 0.4054], ["Si", 0.9683, 0.4843, 0.4043], ["Si", 0.2585, 0.7771, 0.4037], ["Si", 0.4745, 0.9713, 0.4047], ["Si", 0.7725, 0.2711, 0.4029], ["Si", 0.517, 0.5259, 0.4071], ["Si", 0.7356, 0.7188, 0.4043], ["Si", 0.1211, 0.375, 0.3668], ["Si", 0.3731, 0.1227, 0.3654], ["Si", 0.1273, 0.8783, 0.3594], ["Si", 0.37, 0.6265, 0.3666], ["Si", 0.6207, 0.3769, 0.3659], ["Si", 0.8772, 0.1211, 0.3654], ["Si", 0.6264, 0.8703, 0.3664], ["Si", 0.8687, 0.6184, 0.36], ["Si", 0.9998, 0.2493, 0.3244], ["Si", 0.2534, 0.0031, 0.3218], ["Si", 0.9982, 0.7482, 0.323], ["Si", 0.2483, 0.4985, 0.3254], ["Si", 0.4987, 0.2492, 0.3249], ["Si", 0.7488, 0.9984, 0.325], ["Si", 0.4987, 0.7484, 0.3247], ["Si", 0.7433, 0.4946, 0.322], ["Si", 0.125, 0.125, 0.283], ["Si", 0.375, 0.375, 0.283], ["Si", 0.125, 0.625, 0.283], ["Si", 0.375, 0.875, 0.283], ["Si", 0.625, 0.125, 0.283], ["Si", 0.875, 0.375, 0.283], ["Si", 0.625, 0.625, 0.283], ["Si", 0.875, 0.875, 0.283], ["Si", 0.0, 0.0, 0.2425], ["Si", 0.25, 0.25, 0.2425], ["Si", 0.0, 0.5, 0.2425], ["Si", 0.25, 0.75, 0.2425], ["Si", 0.5, 0.0, 0.2425], ["Si", 0.75, 0.25, 0.2425], ["Si", 0.5, 0.5, 0.2425], ["Si", 0.75, 0.75, 0.2425], ["Si", 0.125, 0.375, 0.2021], ["Si", 0.375, 0.125, 0.2021], ["Si", 0.125, 0.875, 0.2021], ["Si", 0.375, 0.625, 0.2021], ["Si", 0.625, 0.375, 0.2021], ["Si", 0.875, 0.125, 0.2021], ["Si", 0.625, 0.875, 0.2021], ["Si", 0.875, 0.625, 0.2021], ["Si", 0.0, 0.25, 0.1617], ["Si", 0.25, 0.0, 0.1617], ["Si", 0.0, 0.75, 0.1617], ["Si", 0.25, 0.5, 0.1617], ["Si", 0.5, 0.25, 0.1617], ["Si", 0.75, 0.0, 0.1617], ["Si", 0.5, 0.75, 0.1617], ["Si", 0.75, 0.5, 0.1617], ["Si", 0.125, 0.125, 0.1213], ["Si", 0.375, 0.375, 0.1213], ["Si", 0.125, 0.625, 0.1213], ["Si", 0.375, 0.875, 0.1213], ["Si", 0.625, 0.125, 0.1213], ["Si", 0.875, 0.375, 0.1213], ["Si", 0.625, 0.625, 0.1213], ["Si", 0.875, 0.875, 0.1213], ["Si", 0.0, 0.9989, 0.08], ["Si", 0.2507, 0.249, 0.0821], ["Si", 0.9997, 0.5014, 0.0795], ["Si", 0.2468, 0.7512, 0.0795], ["Si", 0.5012, 0.9994, 0.0796], ["Si", 0.7519, 0.2491, 0.08], ["Si", 0.5003, 0.5014, 0.0839], ["Si", 0.7496, 0.7535, 0.0798], ["Si", 0.1318, 0.376, 0.0409], ["Si", 0.3737, 0.1267, 0.0409], ["Si", 0.1211, 0.8756, 0.0371], ["Si", 0.3773, 0.6206, 0.0429], ["Si", 0.6263, 0.3832, 0.0437], ["Si", 0.877, 0.1245, 0.0379], ["Si", 0.6292, 0.8817, 0.0367], ["Si", 0.8761, 0.6298, 0.0386], ["Si", 0.0371, 0.2225, 0.0032], ["Si", 0.237, 0.0174, 0.999], ["Si", 0.9698, 0.7767, 0.9962], ["Si", 0.2784, 0.4782, 0.001], ["Si", 0.4828, 0.2788, 0.006], ["Si", 0.7701, 0.9934, 0.993], ["Si", 0.5259, 0.7183, 0.0044], ["Si", 0.731, 0.5197, 0.0008], ["O", 0.7092, 0.2074, 0.4413], ["O", 0.6388, 0.2549, 0.7486], ["O", 0.1933, 0.9797, 0.6667], ["Nb", 0.3429, 0.4123, 0.9217], ["O", 0.7231, 0.6092, 0.7415], ["N", 0.2329, 0.5283, 0.9554], ["O", 0.4993, 0.4849, 0.7573], ["Nb", 0.1678, 0.2235, 0.8645], ["N", 0.1527, 0.7706, 0.8771], ["Nb", 0.6151, 0.1292, 0.4822], ["O", 0.9973, 0.746, 0.5087], ["N", 0.8573, 0.8696, 0.9748], ["Nb", 0.4438, 0.8975, 0.9294], ["Nb", 0.9795, 0.5894, 0.6258], ["N", 0.3829, 0.3743, 0.9804], ["O", 0.1808, 0.1972, 0.8063], ["O", 0.2998, 0.3567, 0.8473], ["Nb", 0.0684, 0.9196, 0.8613], ["O", 0.1871, 0.667, 0.8044], ["Nb", 0.2762, 0.2406, 0.7499], ["N", 0.2845, 0.2803, 0.4477], ["O", 0.3296, 0.2278, 0.6959], ["O", 0.0346, 0.2953, 0.5547], ["Hf", 0.8355, 0.1206, 0.8573], ["O", 0.4795, 0.9602, 0.7085], ["Nb", 0.8165, 0.8806, 0.6279], ["O", 0.8622, 0.9728, 0.5833], ["N", 0.7414, 0.944, 0.8566], ["O", 0.8184, 0.752, 0.4423], ["O", 0.5931, 0.0216, 0.5332], ["O", 0.4923, 0.7596, 0.7476], ["Nb", 0.0745, 0.7496, 0.7742], ["O", 0.3006, 0.9594, 0.9593], ["Nb", 0.8819, 0.5552, 0.7304], ["O", 0.7677, 0.8678, 0.7721], ["O", 0.266, 0.4027, 0.765], ["O", 0.0339, 0.71, 0.9581], ["O", 0.9362, 0.7497, 0.7203], ["O", 0.4435, 0.7656, 0.9673], ["O", 0.1329, 0.1202, 0.986], ["O", 0.279, 0.3874, 0.532], ["O", 0.2903, 0.0365, 0.7592], ["O", 0.2281, 0.2836, 0.9143], ["O", 0.1749, 0.7423, 0.4414], ["O", 0.545, 0.0309, 0.7886], ["O", 0.6294, 0.1494, 0.8591], ["Nb", 0.5678, 0.6316, 0.7717], ["Nb", 0.562, 0.0092, 0.6626], ["O", 0.7929, 0.4568, 0.9594], ["O", 0.7362, 0.0526, 0.9481], ["O", 0.8718, 0.375, 0.4174], ["O", 0.1107, 0.5094, 0.5997], ["O", 0.7188, 0.8837, 0.6826], ["Hf", 0.6049, 0.1906, 0.9206], ["O", 0.888, 0.2385, 0.6577], ["O", 0.996, 0.4939, 0.9018], ["O", 0.9858, 0.2865, 0.9611], ["O", 0.6211, 0.8562, 0.9269], ["O", 0.6274, 0.6195, 0.9862], ["O", 0.3686, 0.872, 0.417], ["O", 0.8619, 0.4666, 0.6066], ["Nb", 0.1, 0.0556, 0.7782], ["Nb", 0.7913, 0.8745, 0.9177], ["O", 0.8271, 0.089, 0.7266], ["O", 0.6248, 0.625, 0.4179], ["Nb", 0.4299, 0.9302, 0.766], ["O", 0.1804, 0.7707, 0.7279], ["O", 0.7793, 0.1443, 0.5157], ["O", 0.6516, 0.1417, 0.6751], ["O", 0.955, 0.5396, 0.6778], ["Nb", 0.1657, 0.3586, 0.5733], ["O", 0.3979, 0.8144, 0.884], ["O", 0.1508, 0.9023, 0.8025], ["O", 0.0012, 0.5684, 0.4421], ["O", 0.8545, 0.7196, 0.6154], ["O", 0.4589, 0.4816, 0.4497], ["N", 0.5081, 0.2488, 0.4961], ["O", 0.6528, 0.9449, 0.6145], ["O", 0.1859, 0.0554, 0.8724], ["N", 0.4247, 0.0718, 0.6324], ["O", 0.3761, 0.8357, 0.8088], ["Nb", 0.7614, 0.2497, 0.7131], ["O", 0.4244, 0.5907, 0.8185], ["O", 0.9793, 0.0586, 0.8188], ["O", 0.8606, 0.3822, 0.7344], ["O", 0.0885, 0.7286, 0.6472], ["O", 0.4206, 0.2366, 0.7829], ["Nb", 0.6052, 0.1991, 0.806], ["O", 0.9573, 0.8, 0.8191], ["Nb", 0.3781, 0.3602, 0.4825], ["Nb", 0.8343, 0.9141, 0.7254], ["O", 0.5311, 0.0219, 0.4466], ["O", 0.2196, 0.2389, 0.6129], ["O", 0.6958, 0.3741, 0.6719], ["O", 0.7796, 0.1928, 0.8057], ["O", 0.5606, 0.3615, 0.824], ["O", 0.986, 0.586, 0.7721], ["O", 0.019, 0.9413, 0.7401], ["Nb", 0.7811, 0.8005, 0.8321], ["O", 0.9384, 0.9297, 0.6655], ["O", 0.1214, 0.1182, 0.4171], ["O", 0.581, 0.2115, 0.9774], ["O", 0.7842, 0.26, 0.9007], ["N", 0.9426, 0.9717, 0.8942], ["Nb", 0.997, 0.7466, 0.4579], ["O", 0.8179, 0.7342, 0.8858], ["O", 0.7019, 0.2171, 0.5921], ["O", 0.115, 0.175, 0.7358], ["O", 0.6515, 0.6876, 0.8186], ["O", 0.9914, 0.9245, 0.4412], ["O", 0.482, 0.0594, 0.9159], ["Hf", 0.1224, 0.6211, 0.9175], ["Nb", 0.7276, 0.0736, 0.5611], ["Nb", 0.7851, 0.3266, 0.628], ["O", 0.2944, 0.5712, 0.885], ["Nb", 0.2817, 0.1292, 0.6518], ["O", 0.0009, 0.2497, 0.8728], ["Nb", 0.0941, 0.8489, 0.6853], ["Nb", 0.3058, 0.7122, 0.8483], ["O", 0.4979, 0.3432, 0.9107], ["Nb", 0.8985, 0.3718, 0.9243], ["Nb", 0.4028, 0.4175, 0.8061]]}, "definitions": "The barrier for holes is the channel's valence edge less the insulator's, and that for electrons is the insulator's conduction edge less the channel's. By our own rule, the glass's valence edge passes over one filled level for every 20 anions, which in oxides usually puts it 0.2 to 0.7 eV under the highest, and with nitrogen can put it further. Its conduction edge passes over up to as many empty levels that are spread over fewer than ten atoms.", "notes_on_the_results": {"why_null": "Most of this design's stacks have no gap, so charge can cross their interfaces and pin the line-up. The mean barriers are left null, as are those of each stack with no gap."}, "run_times": ["r²SCAN and HSE06 on the channel's crystal in our DFT code (8 atoms): 26 s on 16 vCPUs (Intel Xeon).", "melt, quench and vibrations of the glass with PET-MAD, 6 runs (100 atoms): 1,738 to 2,160 s each on 4 vCPUs (AMD EPYC).", "r²SCAN relaxation of the glass in our DFT code, 6 runs (100 atoms): 207 to 495 s each on 16 vCPUs (AMD EPYC, Intel Xeon).", "levels of the glass in our DFT code, once with HSE06 and twice with dielectric-dependent PBE0, 6 runs (100 atoms): 319 to 639 s each on 16 vCPUs (AMD EPYC, Intel Xeon).", "melt and quench of the insulator on the channel with PET-MAD, 10 runs (210 atoms): 904 to 1,670 s each on 16 vCPUs (AMD EPYC).", "r²SCAN relaxation of the stack in our DFT code, 10 runs (210 atoms): 156 to 419 s each on 16 vCPUs (AMD EPYC, Intel Xeon)."]}